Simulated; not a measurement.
{"series": "Ions by the loss of NH2 from M(NH2)(OiPr)2, in the gas", "what_changes": "the central atom, M", "about": "These values are gathered from the members' own records, and the series may have further members that aren't given here. A pair of members is compared in the methods that have both. The methods disagree on it if two put it in opposite orders, each by more than any stated margin, and it's otherwise too close to tell if one is within that margin. Signs are counted likewise. A percentage is null where the mean size is within the margin. Agreement between methods doesn't show that they're right.", "quantities": [{"quantity": "the threshold at 0 K of dissociative attachment, with the electron on what is lost, in eV", "methods_and_checks": ["A threshold is the least energy that an electron has to bring for the parts at rest, with no barrier or resonance calculated, and a negative one means that the step gives out energy. Single points in PySCF, in a triple-zeta basis with diffuse functions (quadruple zeta for CCSD(T)), on ωB97X-D3(BJ) structures, with a shared spin–orbit shift and, unless the value is vertical, zero-point energy. A member may never have been made. Each ion has the lowest form that any start reached. Other isomers weren't searched for, and may lie lower. Thresholds of attachment aren't checked against measurements."], "members": [{"member": "e⁻ + Sc(NH2)(OiPr)2 → Sc(OiPr)2 + NH2⁻", "ωB97M-V": 3.58, "PBE0-D3(BJ)": 3.55, "r²SCAN-D4": 3.51, "B2GP-PLYP-D3(BJ)": 3.58}, {"member": "e⁻ + Y(NH2)(OiPr)2 → Y(OiPr)2 + NH2⁻", "ωB97M-V": 3.43, "PBE0-D3(BJ)": 3.31, "r²SCAN-D4": 3.28, "B2GP-PLYP-D3(BJ)": 3.32}, {"member": "e⁻ + La(NH2)(OiPr)2 → La(OiPr)2 + NH2⁻", "ωB97M-V": 3.25, "PBE0-D3(BJ)": 3.15, "r²SCAN-D4": 3.07, "B2GP-PLYP-D3(BJ)": 3.13}], "agreement": {"margin": 0.05, "all methods": {"on_each_member's_sign": {"agree": 3, "disagree": 0}, "on_each_pair's_order": {"agree": 3, "disagree": 0}}, "PBE0-D3(BJ) against ωB97M-V": {"on_each_member's_sign": {"agree": 3, "disagree": 0}, "on_each_pair's_order": {"agree": 3, "disagree": 0}, "mean_difference": -0.0833, "mean_absolute_difference_as_percent_of_the_mean_size": 2.4, "mean_absolute_difference_in_changes_between_members_as_percent_of_their_mean_size": 27.3}, "r²SCAN-D4 against ωB97M-V": {"on_each_member's_sign": {"agree": 3, "disagree": 0}, "on_each_pair's_order": {"agree": 3, "disagree": 0}, "mean_difference": -0.133, "mean_absolute_difference_as_percent_of_the_mean_size": 3.9, "mean_absolute_difference_in_changes_between_members_as_percent_of_their_mean_size": 33.3}, "B2GP-PLYP-D3(BJ) against ωB97M-V": {"on_each_member's_sign": {"agree": 3, "disagree": 0}, "on_each_pair's_order": {"agree": 3, "disagree": 0}, "mean_difference": -0.0767, "mean_absolute_difference_as_percent_of_the_mean_size": 2.2, "mean_absolute_difference_in_changes_between_members_as_percent_of_their_mean_size": 36.4}}}, {"quantity": "the threshold at 0 K of dissociative ionisation, in eV", "methods_and_checks": ["A threshold is the least energy that an electron has to bring for the parts at rest, with no barrier or resonance calculated, and a negative one means that the step gives out energy. Single points in PySCF, in a triple-zeta basis with diffuse functions (quadruple zeta for CCSD(T)), on ωB97X-D3(BJ) structures, with a shared spin–orbit shift and, unless the value is vertical, zero-point energy. A member may never have been made. Each ion has the lowest form that any start reached. Other isomers weren't searched for, and may lie lower. The check that follows covers only the members that are marked as within it. On 16 measured thresholds of dissociative ionisation (of halomethanes, three hydrides and three carbonyls), ωB97M-V is off by a mean of 0.25 eV (2.1%), which passes the limit of 3% that was set beforehand, as do its trends."], "members": [{"member": "e⁻ + Sc(NH2)(OiPr)2 → Sc(OiPr)2⁺ + NH2 + 2 e⁻", "ωB97M-V": 9.77, "PBE0-D3(BJ)": 9.61, "r²SCAN-D4": 9.48, "B2GP-PLYP-D3(BJ)": 9.75}, {"member": "e⁻ + Y(NH2)(OiPr)2 → Y(OiPr)2⁺ + NH2 + 2 e⁻", "ωB97M-V": 9.39, "PBE0-D3(BJ)": 9.18, "r²SCAN-D4": 9.1, "B2GP-PLYP-D3(BJ)": 9.3}, {"member": "e⁻ + La(NH2)(OiPr)2 → La(OiPr)2⁺ + NH2 + 2 e⁻", "ωB97M-V": 8.56, "PBE0-D3(BJ)": 8.41, "r²SCAN-D4": 8.3, "B2GP-PLYP-D3(BJ)": 8.49}], "agreement": {"margin": 0.05, "all methods": {"on_each_member's_sign": {"agree": 3, "disagree": 0}, "on_each_pair's_order": {"agree": 3, "disagree": 0}}, "PBE0-D3(BJ) against ωB97M-V": {"on_each_member's_sign": {"agree": 3, "disagree": 0}, "on_each_pair's_order": {"agree": 3, "disagree": 0}, "mean_difference": -0.173, "mean_absolute_difference_as_percent_of_the_mean_size": 1.9, "mean_absolute_difference_in_changes_between_members_as_percent_of_their_mean_size": 5.0}, "r²SCAN-D4 against ωB97M-V": {"on_each_member's_sign": {"agree": 3, "disagree": 0}, "on_each_pair's_order": {"agree": 3, "disagree": 0}, "mean_difference": -0.28, "mean_absolute_difference_as_percent_of_the_mean_size": 3.0, "mean_absolute_difference_in_changes_between_members_as_percent_of_their_mean_size": 2.5}, "B2GP-PLYP-D3(BJ) against ωB97M-V": {"on_each_member's_sign": {"agree": 3, "disagree": 0}, "on_each_pair's_order": {"agree": 3, "disagree": 0}, "mean_difference": -0.06, "mean_absolute_difference_as_percent_of_the_mean_size": 0.6, "mean_absolute_difference_in_changes_between_members_as_percent_of_their_mean_size": 5.8}}}, {"quantity": "the threshold at 0 K of dissociative attachment, with the electron on what remains, in eV", "methods_and_checks": ["A threshold is the least energy that an electron has to bring for the parts at rest, with no barrier or resonance calculated, and a negative one means that the step gives out energy. Single points in PySCF, in a triple-zeta basis with diffuse functions (quadruple zeta for CCSD(T)), on ωB97X-D3(BJ) structures, with a shared spin–orbit shift and, unless the value is vertical, zero-point energy. A member may never have been made. Each ion has the lowest form that any start reached. Other isomers weren't searched for, and may lie lower. Thresholds of attachment aren't checked against measurements."], "members": [{"member": "e⁻ + Sc(NH2)(OiPr)2 → Sc(OiPr)2⁻ + NH2", "ωB97M-V": 3.56, "PBE0-D3(BJ)": 3.51, "r²SCAN-D4": 3.54, "B2GP-PLYP-D3(BJ)": 3.58}, {"member": "e⁻ + Y(NH2)(OiPr)2 → Y(OiPr)2⁻ + NH2", "ωB97M-V": 3.28, "PBE0-D3(BJ)": 3.14, "r²SCAN-D4": 3.17, "B2GP-PLYP-D3(BJ)": 3.2}, {"member": "e⁻ + La(NH2)(OiPr)2 → La(OiPr)2⁻ + NH2", "ωB97M-V": 3.26, "PBE0-D3(BJ)": 3.11, "r²SCAN-D4": 3.12, "B2GP-PLYP-D3(BJ)": 3.13}], "agreement": {"margin": 0.05, "all methods": {"on_each_member's_sign": {"agree": 3, "disagree": 0}, "on_each_pair's_order": {"agree": 2, "disagree": 0, "too_close_to_tell": 1}}, "PBE0-D3(BJ) against ωB97M-V": {"on_each_member's_sign": {"agree": 3, "disagree": 0}, "on_each_pair's_order": {"agree": 2, "disagree": 0, "too_close_to_tell": 1}, "mean_difference": -0.113, "mean_absolute_difference_as_percent_of_the_mean_size": 3.4, "mean_absolute_difference_in_changes_between_members_as_percent_of_their_mean_size": 33.3}, "r²SCAN-D4 against ωB97M-V": {"on_each_member's_sign": {"agree": 3, "disagree": 0}, "on_each_pair's_order": {"agree": 2, "disagree": 0, "too_close_to_tell": 1}, "mean_difference": -0.09, "mean_absolute_difference_as_percent_of_the_mean_size": 2.7, "mean_absolute_difference_in_changes_between_members_as_percent_of_their_mean_size": 40.0}, "B2GP-PLYP-D3(BJ) against ωB97M-V": {"on_each_member's_sign": {"agree": 3, "disagree": 0}, "on_each_pair's_order": {"agree": 2, "disagree": 0, "too_close_to_tell": 1}, "mean_difference": -0.0633, "mean_absolute_difference_as_percent_of_the_mean_size": 2.3, "mean_absolute_difference_in_changes_between_members_as_percent_of_their_mean_size": 50.0}}}]}